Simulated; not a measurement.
{"formula": "LiI", "space_group": "Fm-3m", "property": "the elastic constants, and the bulk, shear and Young's moduli", "method": {"name": "small strains, starting from the crystal as relaxed in SCAN", "program": "VASP 6.6.1", "run_in": "SCAN", "as_run": ["VASP strained the relaxed crystal, in SCAN."], "in_general": "The cell is strained slightly along each independent direction, its atoms are relaxed, and the elastic constants are read from the stresses, in the ground state's own method and magnetic order. The moduli are Hill's means for a dense polycrystal at 0 K. They say how a perfect crystal gives at first, and nothing of when it yields or breaks. Our DFT code, VASP or ABINIT gives the forces and stresses, and our own scripts fit the constants to them. Outside our DFT code they also relax the atoms, and they correct VASP's stress for its cutoff."}, "notes": ["VASP strained the relaxed crystal, in SCAN."], "values": {"bulk_modulus_in_GPa": 22, "shear_modulus_in_GPa": 14, "Young's_modulus_in_GPa": 34}, "structure": {"cell": {"a": 6.001}, "sites": [["Li", "4a", 0, 0, 0], ["I", "4b", 0.5, 0.5, 0.5]], "relaxed_in": "SCAN", "starting_structure": "a measured one from the Crystallography Open Database"}, "notes_on_the_results": {"notes": ["Elastic constants in GPa (atoms relaxed under strains of about 1%): C₁₁ = 38.2, C₁₂ = 14.0, C₄₄ = 14.6.", "A polycrystal, by Hill's mean: bulk modulus 22.1 GPa, shear modulus 13.5 GPa, Young's modulus 33.7 GPa, Poisson's ratio 0.25."]}, "run_times": {"this_calculation": ["The learned potential PET-OMat, finite-difference Hessian to precondition DFT's relaxation, 2 runs (2 atoms): 1 s each on 4 vCPUs (AMD EPYC).", "VASP, SCAN relaxation in a fixed cell for the elastic constants, 2 runs (2 atoms, 7×7×7 k-mesh, 1 step): 44 to 47 s each on 4 vCPUs (AMD EPYC).", "Together these used 6.2 vCPU-minutes."]}}